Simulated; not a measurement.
{"formula": "Ca2Cu15Al2", "space_group": "R-3m", "property": "electric field gradients and quadrupole couplings", "method": {"name": "r²SCAN", "program": "dft", "known_error": "In our tests on 74 crystals, 83 quadrupole couplings of various elements lay typically 10% from the measured ones, and within 25% four times in five, though small ones can be far off."}, "notes": ["The gradients are for atoms at rest. Vzz is the tensor's principal value of largest size. A coupling is the size of eQVzz/h, for the isotope's tabulated quadrupole moment Q (Stone, IAEA, INDC(NDS)-0833, 2021). A site's number counts its element's sites in the structure's order."], "caution": "Some of these results are doubtful; see the notes after them.", "values": {"sites": {"Ca": {"Vzz_1e21_V_per_m2": 0.48, "asymmetry": 0.0, "isotope": "43Ca", "quadrupole_coupling_size_MHz": 0.476, "highest_NQR_line_MHz": 0.102}, "Cu1": {"Vzz_1e21_V_per_m2": -2.78, "asymmetry": 0.9, "Vzz_axis": "at right angles to c", "isotope": "63Cu", "quadrupole_coupling_size_MHz": 14.8, "highest_NQR_line_MHz": 8.34}, "Cu2": {"Vzz_1e21_V_per_m2": -3.68, "asymmetry": 0.0, "Vzz_axis": "at 23° to its shortest bond (to Cu)", "isotope": "63Cu", "quadrupole_coupling_size_MHz": 19.5, "highest_NQR_line_MHz": 9.77}, "Cu3": {"Vzz_1e21_V_per_m2": -4.32, "asymmetry": 0.52, "Vzz_axis": "at right angles to c", "isotope": "63Cu", "quadrupole_coupling_size_MHz": 23.0, "highest_NQR_line_MHz": 12.0}, "Al": {"Vzz_1e21_V_per_m2": -0.59, "asymmetry": 0.0, "isotope": "27Al", "quadrupole_coupling_size_MHz": 2.09, "highest_NQR_line_MHz": 0.626}}}, "structure": {"cell": {"a": 8.505, "c": 12.608}, "sites": [["Ca", "6c", 0, 0, 0.3499], ["Cu", "9d", 0.5, 0, 0.5], ["Cu", "18f", 0.2935, 0, 0], ["Cu", "18h", 0.1645, 0.8355, 0.1792], ["Al", "6c", 0, 0, 0.1024]], "relaxed_in": "r²SCAN", "starting_structure": "a calculated one from the Alexandria database"}, "ground_state": {"method": "r²SCAN", "program": "dft", "energy_above_hull_meV_per_atom": 41, "magnetic_order": "none"}, "notes_on_the_results": {"notes": ["By Löwdin's projections, Cu1's d orbitals hold 9.76 electrons, and dxy + dx²−y² − (dxz + dyz)/2 − dz² is 0.00, with z along the axis of Vzz; Cu2's d orbitals hold 9.78 electrons, and dxy + dx²−y² − (dxz + dyz)/2 − dz² is +0.01, with z along the axis of Vzz; Cu3's d orbitals hold 9.77 electrons, and dxy + dx²−y² − (dxz + dyz)/2 − dz² is +0.01, with z along the axis of Vzz. These counts move charge from anions to cations, so they compare only between sites with like neighbours, and to about 0.03 electron. A positive imbalance makes Vzz more positive, but uneven p orbitals, which aren't counted, often outweigh it.", "At Ca and Al, a coarser mesh of k-points may change the gradient by up to a quarter, or by 0.04 × 10²¹ V/m² where it is small.", "Where the asymmetry is near 1, Vzz's sign and axis say little."]}, "run_times": {"this_property": ["r²SCAN single point with electric field gradients, 2 runs (19 atoms): 23 s (400 k-points) and 54 s (864 k-points) on 16 vCPUs (Intel Xeon).", "r²SCAN single point (19 atoms, 400 k-points): 29 s on 16 vCPUs (Intel Xeon).", "Together these used 28 vCPU-minutes."]}}